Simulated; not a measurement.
{"formula": "CdZn4Se4S", "space_group": "Imm2", "property": "point defect", "of": {"defect": "Cd on Zn's site", "site": ["Zn", "4d", 0, 0.203, 0.0213]}, "method": {"name": "HSE06 supercell at one k-point, with the atoms held where r²SCAN left them after a search in PBEsol, and corrected for its size", "program": "VASP 6.6.1, with our DFT code for the band gap and the permittivities, and pydefect 0.10.1 for the correction", "known_error": "This sort of defect wasn't checked systematically, but donors' levels deeper than 0.1 eV were 0.3 eV from measured ones on average, and anion vacancies' 0.5 eV."}, "notes": ["VASP then ran HSE06 on one of the defect's structures and on the perfect cell, with the atoms held. Those are the states that were stable in r²SCAN or might become so, and the hybrid hasn't tested any other charge. The valence-band top is the perfect cell's highest level, moved by r²SCAN's step from its k-point to the true top, and the gap of 2.3 eV is HSE06's by our DFT code.", "An electron that might trap itself beside it wasn't sought. Only the nearest neighbours are listed, so longer bonds may be left out.", "The remaining notes are on the crystal's structure and ground state.", "The gap in r²SCAN is typically 20 to 30% too narrow, by our tests."], "structure": {"cell": {"a": 4.03, "b": 20.11, "c": 5.722}, "sites": [["Cd", "2a", 0, 0, 0], ["Zn", "4d", 0, 0.203, 0.0213], ["Zn", "4d", 0, 0.4007, 0.0198], ["Se", "4d", 0, 0.105, 0.2758], ["Se", "4d", 0, 0.3016, 0.2743], ["S", "2b", 0, 0.5, 0.2309]], "relaxed_in": "r²SCAN", "starting_structure": "a calculated one from the Materials Project"}, "values": {"host_band_gap_eV": 2.3, "stable_charges": [0], "transition_levels": []}, "ground_state": {"method": "r²SCAN", "program": "our DFT code", "energy_above_hull_meV_per_atom": 13, "magnetic_order": "none"}, "notes_on_the_results": {"notes": ["Charges from +2 to −2 were calculated, in a supercell of 50 atoms whose images lie 9.9 Å apart. There, at one mean-value k-point, away from Γ, VASP relaxed 18 defect structures with PBEsol, and then, with r²SCAN, the best at each charge that the defect held. A relaxation stops, often at its first step in the second functional, once it is predicted to gain under 4 meV more in the first or 8 meV in the second, and that gain is counted. One that runs out of steps may have up to 50 meV left. The size correction (after Kumagai and Oba) uses a static permittivity of 9.5. Of two sites it is on the one that is lowest at a charge of 0, by 0.04 eV in PBEsol. Its other charges were started only there, and on another site its levels may differ.", "The defect is neutral at every Fermi level, with no level found in the gap. No positive state was found to be stable in the gap. No negative state was found to be stable in the gap.", "Counting from the valence-band top, the study from r²SCAN's energies, in the same gap, has no level in the gap.", "At a charge of 0, it has 4 Se at 2.61 Å, where Zn had 4 Se at 2.46 Å."]}, "run_times": {"this_property": ["Our DFT code, r²SCAN single point (10 atoms, 40 k-points): 6 s on 4 vCPUs (AMD EPYC 9R45).", "Our DFT code, HSE06 single point (10 atoms, 48 k-points): 54 s on 16 vCPUs (Intel Xeon).", "Our DFT code, r²SCAN single point with band energies (10 atoms, 100 k-points, bands at 4 k-points): 33 s on 4 vCPUs (Intel Xeon Platinum 8259CL).", "Our DFT code, r²SCAN DFPT Γ-point phonons, permittivity and Born charges with their ground state (10 atoms, 60 k-points, 405-point k-mesh for the density and further k-points of its own for the field's response): 6.5 min on 4 vCPUs (Intel Xeon 6975P-C).", "pydefect, finite-size charge corrections, 15 runs: 2 to 3 s each on 4 vCPUs (AMD EPYC), summing to 37 s.", "Its runs, timed or not, include those on the perfect crystal, and the semilocal search for the defect's structures."]}}